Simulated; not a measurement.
{"formula": "Ag7Au3Sn", "space_group": "P3m1", "property": "Bader charges", "method": {"name": "r²SCAN, with Bader's analysis of the density", "program": "our DFT code", "known_error": "In our tests on over 100 crystals, our DFT code's and VASP's mean charges of an element differed by 0.01 e in the median, and by about 0.3 e at most, in perchlorates, where our DFT code's match a calculation with all the electrons."}, "notes": ["Sites are numbered by element in the order of the structure's list, and are given only where an element's atoms differ by 0.05 e or more.", "A Bader charge is not an oxidation state: in a salt it's usually smaller, and in an alloy it also counts how the atoms share the space.", "Our own script averages the atoms' charges, and gives any maximum of the density on a bond between two like atoms of a non-metal or metalloid to those atoms.", "Electrons between the atoms, as in an electride, count as an atom's unless the density has a maximum there.", "The values leave out spin–orbit coupling."], "structure": {"cell": {"a": 5.804, "c": 7.092}, "sites": [["Ag", "1a", 0, 0, 0], ["Ag", "3d", 0.5032, 0.4968, 0.0039], ["Ag", "3d", 0.8317, 0.1683, 0.6641], ["Au", "3d", 0.1649, 0.8351, 0.3283], ["Sn", "1b", "1/3", "2/3", 0.6554]], "relaxed_in": "r²SCAN", "starting_structure": "a calculated one from the Alexandria database"}, "values": {"mean_charges_e": {"Ag": 0.04, "Au": -0.26, "Sn": 0.5}, "charges_of_unlike_sites_e": {"Ag1": 0.08, "Ag2": 0.05, "Ag3": 0.01}, "mean_basin_volumes_Å3": {"Ag": 17.8, "Au": 21.4, "Sn": 18.3}}, "ground_state": {"method": "r²SCAN", "program": "our DFT code", "energy_above_hull_meV_per_atom": 99, "magnetic_order": "none"}, "run_times": {"this_property": ["Our DFT code, r²SCAN single point with Bader charges (11 atoms, 525 k-points): 76 s on 4 vCPUs (Intel Xeon)."]}}